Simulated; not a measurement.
{"title": "A matched pair for the selective deposition of Ru: Ru(chd)(CO)₃, with pyridine as the inhibitor, on TiN(100) and on SiO₂", "precursor": "Ru(chd)(CO)₃ [tricarbonyl(1,3-cyclohexadiene)ruthenium]", "inhibitor": "pyridine", "co-reactant": "H₂ [hydrogen]", "series": ["Selective deposition: each precursor, after pyridine, on two surfaces. The first is bare TiN(100), and the second is amorphous SiO₂ with 4.1 OH per nm²", "Selective deposition: Ru(chd)(CO)₃ [tricarbonyl(1,3-cyclohexadiene)ruthenium], after each inhibitor, on two surfaces. The first is bare TiN(100), and the second is amorphous SiO₂ with 4.1 OH per nm²"], "method": "Plane-wave PAW DFT, on periodic slabs. Learned potentials quenched any glass and proposed the poses and paths, and r²SCAN+rVV10 refined the lowest, so it gives the structures, bond lengths and charges. The other functionals' energies are single points on those structures, with hybrids only where the slab has a gap. A lower pose or path may exist, and only a few sorts of first reaction were searched. On a layer those were up to three sorts at what is left of the surface, and one attack on the inhibitor.", "known_errors": "Such calculations failed our test of whether they predict a measured selectivity. A kinetic rule, which we fixed beforehand, turned their energies into a call of growth on one surface, on the other, or with no selectivity. It was right for 22 of 50 published cases (44%), where always saying “no selectivity” is right for 25. Of the 25 selective cases it got 6 and had 3 backwards, and it called 9 of the other 25 selective. Where all the functionals agreed it was right for 19 of 38. On 24 further cases it got 11, as does that same guess. This tests the slabs, the energies and that rule together, and says nothing of any one energy's accuracy. The simpler comparisons of rates that are given here weren't tested themselves, and neither they nor the methods' agreement should be read as a forecast of whether or where a film grows. Each surface is one small, ideal patch, which is taken to stay as it is. A rate is that of the most reactive site that was found, however scarce, so a face with few such sites can seem as reactive as one with many. Steps, grain boundaries, dirt, later reactions, the precursor's decomposition in the gas and the growth of nuclei are left out, so a ratio of first steps' rates isn't a film's selectivity. This method's transition states missed our check against measurements: r²SCAN+rVV10 put 18 of 19, mostly of small molecules on silicon and metals, lower against the gas than experiments do, and was off by 0.38 eV on average (76% of their mean size, or 3.7 decades in a rate at 250 °C), and rev-vdW-DF2 by 0.30 eV (59%). A second check judged r²SCAN+rVV10's mean errors by pass marks that we fixed beforehand. Its measurements are mostly of small molecules, and its desorptions mostly of weakly bound ones, near 200 K. The 55 free-energy barriers to desorption from metals were 22% off, mostly too high, which passes, but is no better than guessing one value for all (rev-vdW-DF2 was 30% off, mostly too low, and misses). Without Au and Ag r²SCAN+rVV10's error is 32%, which would miss. The 31 on bare oxides and graphite were 18% off, which passes (rev-vdW-DF2 was 29% off, and misses). The 20 prefactors of desorption were 1.5 decades off, mostly too high, which only just passes, but is no better than guessing one value for all. The 16 free-energy barriers to a first reaction on metals were 26% off, mostly too low, which misses (rev-vdW-DF2 was 26% off, mostly too low, and misses). The 14 free-energy barriers to a layer's decomposition on metals were 51% off, mostly too high, which misses, and is no better than guessing one value for all (rev-vdW-DF2 was 50% off, and misses). The worst was four times too high, in a perfect layer that left its fragments no free site, and 3 more layers gave no value. The 10 chances that a precursor reacts at a collision were 4.2 decades off, too high in 8, which misses, and is no better than guessing one value for all (rev-vdW-DF2 was 4.0 decades off, too high in 8, and misses). About half of those references are our estimates from the dose that saturates a face, whereas the calculation is for its best site. The 12 chances that H₂ or CH₄ reacts at a collision with a metal were 1.6 decades off, too high in 12, which passes (rev-vdW-DF2 was 1.0 decades off, too high in 10, and passes). The 43 full layers' densities were 27% off, which misses. On metals the outcome was right for 42 of 43 molecules that react on heating, and 18 of 27 that leave whole, which misses. Another 5 of its slowest cases hadn't ended. No rate was checked for a precursor of Mo, Ru or Hf, on a native oxide, or for any precursor on a layer. The SiO₂ slab isn't in its lowest form. The values here count from the slab as it was prepared, unless they say otherwise.", "definitions": "Energies are electronic ones, in eV, with no zero-point term. A binding energy, a top and a reaction energy count from the surface and the molecule apart, and are negative where they lie lower. A reaction's top is its highest saddle, or what stands in for one, and its products may lie higher still. Its barrier is that top above the whole molecule's bound state, as it's given. No barrier was searched between that state and the gas or a path's start, so the desorption barrier is taken as the binding's size. A reaction's values are those of the site where its path was followed, and its product may lie lower at another. A table of the fastest reaction's rates takes each method's own fastest at each temperature. But on a layer each reaction's way in from the gas was followed too, and gives the top where it's the harder step. A layer's loss counts from the intact layer, with any co-reactant apart. It's that of one of the better-held molecules, so a weaker one may go sooner, and the last ones later. A method that has no value for it is given r²SCAN+rVV10's in the fates. Those and the uptakes are a freshly dosed layer's, before any co-reactant. A star marks what is bound to the surface, and ·H a molecule or ligand that has taken up a hydrogen.", "rates": {"about": "Rates are by transition-state theory, from each named method's energies on r²SCAN+rVV10's structures, with a value for each temperature. The spread is the range of the methods' logarithms. rev-vdW-DF2 and optB88-vdW are close kin, so their agreement shows little. Gases are ideal, with their translation, rigid rotation, symmetry number and spin. Calculated vibrations are r²SCAN+rVV10's harmonic ones, of the whole molecule and of the surface's light atoms that it engages. A small imaginary one counts as real, and any under 50 cm⁻¹ is raised to that. Estimated vibrations come from a rule of ours, which turns a gas's rigid motions into soft vibrations and is fitted to calculated ones, so their prefactors are only typical ones. On 919 calculated states, most of them outside that fit, it misses the free energy's thermal part by 12% on average (about 13-fold in a rate at 280 °C), and by far more with bulky ligands, so it's shifted to match a like calculated state where there is one. For a bulky precursor that is bonded or reacting on an insulator's layer, that shift instead comes from fits of ours to how tightly its structure is held, made on about 4,000 calculated states. With each face left out in turn, they miss those states' thermal part by 5% on average (about threefold in a rate at 250 °C). They're less sure in the most crowded states, and at a top that is no saddle. On a conductor's layer the same fits are used, and are less sure, since they were made on insulators. They're corrected there by half of their mean miss on the clean face, for that precursor or else for others. Every site is taken to cover 0.2 nm², to match the calculated one, to ignore its neighbours and to trap each molecule that strikes it while it's empty. Desorption follows from that by detailed balance. “At once” marks a constant over kT/h, about 10¹³ s⁻¹, where this theory fails and no spread is given. A reaction's rate is how fast an unreacted site is converted for good, if that were its only reaction. A product can fall back until its by-product leaves, or until a further step uses it up, which is assumed to take a second. Only the time that a site spends unreacted is counted, so a rate can exceed that step's. A layer's group that leaves as a molecule counts as lost only once it's in the gas. An H atom that splits off an arriving molecule on a metal is assumed not to return. The rate includes the wait for a molecule, so it can't exceed the collisions, and methods that all reach that limit may still differ on the barrier. Tunnelling, other conformers and a weakly bound molecule's free gliding are left out, so the spread isn't the whole error. These are single steps on an ideal face, and not rates of growth.", "celsius": [150, 250, 350], "pressures_Pa": {"precursor": 10, "inhibitor": 100, "co-reactant": 100}}, "surfaces": {"TiN(100)": {"is": "bare TiN(100)", "work_function_eV": {"r²SCAN+rVV10": 2.79}}, "SiO₂": {"is": "amorphous SiO₂ with 4.1 OH per nm²", "note": "This is one patch of 1.5 nm² of one glass, whose sites differ from each other and from other patches'. It has strained small rings, and hollows about 5 Å deep.", "slab's_band_edges_from_the_vacuum_eV": {"r²SCAN+rVV10": {"highest_filled": -8.15, "lowest_empty": -1.93}, "HSE06-D3(BJ)": {"highest_filled": -9.09, "lowest_empty": -1.75}}}}, "precursor_on_the_clean_surfaces": {"SiO₂": {"cell": "1.45 nm², 101 atoms before the gas, 1×1 k-points and 540 eV", "whole_molecule": {"held_by": "2 hydrogen bonds between its O and the face's H", "shortest_distances_Å": {"its O to the face's H": 1.79}, "bader_charge_of_the_bound_molecule_e": 0.03, "binding_energy_eV": {"r²SCAN+rVV10": -0.96, "rev-vdW-DF2": -0.81, "optB88-vdW": -1.17, "HSE06-D3(BJ)": -1.04, "ωB97M-V": -0.96, "spread": "0.36 eV (37%)"}, "vibrations": "calculated", "desorption": {"log10_prefactor_per_second_at_250_C": 19.0, "log10_rate_constant_per_second": {"r²SCAN+rVV10": [8.9, 10.8, 12.1], "rev-vdW-DF2": [10.7, 12.3, "at once"], "optB88-vdW": [6.4, 8.8, 10.4], "HSE06-D3(BJ)": [7.9, 10.1, 11.5], "ωB97M-V": [8.9, 10.8, 12.1], "spread": [4.3, 3.5, null]}}}, "fastest_reaction_by_r²SCAN+rVV10_at_250_C": {"equation": "Ru(chd)(CO)₃ → Ru(chd)(CO)₂* + CO", "doubts": ["Some of these results are doubtful; see the notes after them."], "sort": "loss of its CO to the gas", "lengths_at_its_top_Å": {"Ru–C, parting": 3.04, "Ru–O, forming": 2.7}, "reaction_energy_with_the_by_product_in_the_gas_eV": {"r²SCAN+rVV10": 0.91, "rev-vdW-DF2": 0.96, "optB88-vdW": 0.65, "HSE06-D3(BJ)": 0.76, "ωB97M-V": 0.55, "spread": "0.41 eV (45%)"}, "the_same_with_the_product_settled_to_a_lower_form_which_the_rates_do_not_use_eV": {"r²SCAN+rVV10": 0.72, "rev-vdW-DF2": 0.78, "optB88-vdW": 0.41, "HSE06-D3(BJ)": 0.58, "ωB97M-V": 0.39, "spread": "0.39 eV (54%)"}, "desorption_barrier_of_the_by_product_eV": {"r²SCAN+rVV10": 0.13, "rev-vdW-DF2": 0.11, "optB88-vdW": 0.16, "HSE06-D3(BJ)": 0.14, "ωB97M-V": 0.12, "spread": "0.05 eV (38%)"}, "vibrations": "calculated and estimated", "log10_prefactor_per_second_at_250_C": 14.9, "notes_on_the_results": {"doubts": ["Another proposed path, which might be lower, came to nothing in DFT."]}}, "other_reactions": [{"equation": "O–H* + Ru(chd)(CO)₃ → O–Ru(CO)₃(chd·H)*", "doubts": ["Its top is the highest structure on the lowest way through all that DFT's search calculated, and may be no true saddle."], "r²SCAN+rVV10": {"reaction_energy_eV": -0.69}, "notes_on_the_results": {"doubts": ["At 250 °C its product mostly falls back."]}}]}}, "inhibitor_on_the_clean_surfaces": {"TiN(100)": {"whole_molecule": {"held_by": "1 bond between its N and the face's Ti and 1 bond between its C and the face's Ti", "shortest_distances_Å": {"its N to the face's Ti": 2.06, "its C to the face's Ti": 2.26}, "its_most_stretched_bond": "C–C, by 6%", "bader_charge_of_the_bound_molecule_e": -1.06, "binding_energy_eV": {"r²SCAN+rVV10": -1.34, "rev-vdW-DF2": -0.94, "optB88-vdW": -1.07, "spread": "0.40 eV (30%)"}, "vibrations": "calculated", "desorption": {"log10_prefactor_per_second_at_250_C": 18.2, "log10_rate_constant_per_second": {"r²SCAN+rVV10": [2.6, 5.6, 7.6], "rev-vdW-DF2": [7.4, 9.5, 10.9], "optB88-vdW": [5.8, 8.2, 9.8], "spread": [4.8, 3.9, 3.3]}}}, "fastest_reaction_by_r²SCAN+rVV10_at_250_C": {"equation": "pyridine → C₅H₄N* + H*, by C–H scission, on the face's metal atoms", "doubts": ["Some of these results are doubtful; see the notes after them."], "sort": "scission of one of its C–H bonds on the face's metal atoms", "lengths_at_its_top_Å": {"C–H, parting": 1.75}, "bader_charge_of_the_gas's_atoms_at_its_end_e": -1.12, "reaction_energy_eV": {"r²SCAN+rVV10": -0.69, "rev-vdW-DF2": -0.35, "optB88-vdW": -0.56, "spread": "0.34 eV (49%)"}, "vibrations": "calculated", "log10_prefactor_per_second_at_250_C": 14.2, "notes_on_the_results": {"doubts": ["By r²SCAN+rVV10 at 250 °C its H could return within a second, so its rate holds only if that H is carried off."]}}, "other_reactions": [{"equation": "pyridine → C₅H₄N* + H*, by C–H scission, with the H going to the face's N", "r²SCAN+rVV10": {"reaction_energy_eV": -0.17}, "notes_on_the_results": {"doubts": ["At 250 °C its product mostly falls back."]}}]}, "SiO₂": {"cell": "1.45 nm², 101 atoms before the gas, 1×1 k-points and 540 eV", "whole_molecule": {"held_by": "1 hydrogen bond between its N and the face's H", "shortest_distances_Å": {"its N to the face's H": 1.55}, "bader_charge_of_the_bound_molecule_e": 0.1, "binding_energy_eV": {"r²SCAN+rVV10": -1.17, "rev-vdW-DF2": -1.15, "optB88-vdW": -1.32, "HSE06-D3(BJ)": -1.28, "ωB97M-V": -1.12, "spread": "0.20 eV (17%)"}, "vibrations": "calculated", "desorption": {"log10_prefactor_per_second_at_250_C": 16.7, "log10_rate_constant_per_second": {"r²SCAN+rVV10": [3.8, 6.3, 7.9], "rev-vdW-DF2": [4.1, 6.5, 8.1], "optB88-vdW": [2.1, 4.9, 6.8], "HSE06-D3(BJ)": [2.5, 5.3, 7.1], "ωB97M-V": [4.4, 6.7, 8.3], "spread": [2.3, 1.8, 1.5]}}}, "reactions": "None was found, of the sorts that are searched."}}, "inhibitor_layers": {"TiN(100)": {"form": "a layer of C₅H₄N from pyridine, held by C–Ti and N–Ti bonds (pyridine → C₅H₄N* + ½ H₂)", "doubts": ["Some of these results are doubtful; see the notes after them."], "molecules_in_the_cell": 8, "molecules_per_nm2": 4.5, "height_Å": 5.4, "bonds_to_the_face": {"C–Ti": {"for_each_molecule": 1.0, "mean_Å": 2.22}, "N–Ti": {"for_each_molecule": 1.0, "mean_Å": 2.19}}, "share_of_the_face_hidden_from_above": 0.89, "widest_opening_from_above_Å": 1.6, "widest_opening_with_one_missing_Å": 2.1, "energy_of_adding_the_first_eV": {"r²SCAN+rVV10": -0.8, "rev-vdW-DF2": -0.61, "optB88-vdW": -0.74, "spread": "0.19 eV (24%)"}, "loss_by_H₂": {"equation": "C₅H₄N* + H₂ → pyridine + H*", "reaction_energy_with_the_by_product_in_the_gas_eV": {"r²SCAN+rVV10": 0.79, "rev-vdW-DF2": 0.69, "optB88-vdW": 0.88, "spread": "0.19 eV (24%)"}, "vibrations": "calculated", "log10_rate_per_molecule_per_second": {"r²SCAN+rVV10": [-2.2, -1.1, -0.3], "rev-vdW-DF2": [-2.5, -1.3, -0.6], "optB88-vdW": [-3.0, -1.7, -0.9], "spread": [0.8, 0.6, 0.6]}}, "notes_on_the_results": {"doubts": ["The program warned of the cell with 1 molecule (density in vacuum).", "The program warned of the cell with 2 molecules (density in vacuum).", "The program warned of the cell with 3 molecules (density in vacuum).", "The program warned of the cell with 4 molecules (density in vacuum).", "The program warned of the cell with 5 molecules (density in vacuum).", "The program warned of the cell with 6 molecules (density in vacuum).", "The program warned of the cell with 7 molecules (density in vacuum).", "The program warned of the cell with 8 molecules (density in vacuum).", "The program warned of the cell with 9 molecules (density in vacuum).", "The program warned of the layer with a hole (density in vacuum)."]}}, "SiO₂": {"form": "a layer of whole pyridine molecules (pyridine → pyridine*)", "doubts": ["Some of these results are doubtful; see the notes after them."], "molecules_in_the_cell": 3, "molecules_per_nm2": 2.1, "height_Å": 2.8, "hydrogen_bonds": {"the face's O–H to its N": {"for_each_molecule": 1.0, "mean_Å": 1.63}}, "share_of_the_face_hidden_from_above": 0.55, "widest_opening_from_above_Å": 5.6, "widest_opening_with_one_missing_Å": 5.7, "face's_protons_left_in_the_cell": {"O–H": 6}, "energy_of_adding_the_first_eV": {"r²SCAN+rVV10": -1.17, "rev-vdW-DF2": -1.15, "optB88-vdW": -1.32, "HSE06-D3(BJ)": -1.28, "ωB97M-V": -1.12, "spread": "0.20 eV (17%)"}, "notes_on_the_results": {"doubts": ["By r²SCAN+rVV10 this form wouldn't be taken up in 100 s at 100 Pa and then stay for a second, between 100 and 300 °C, so the layer may not form.", "The layer that we call full hides 55% of the face, not counting the face's own groups, and has an opening 5.6 Å wide. One more molecule can be added, and only our criterion on its energy stops the layer there."]}}}, "precursor_on_a_full_layer": {"TiN(100)": {"cell": "1.78 nm², with 240 atoms in the slab and its layer, 2×2 k-points and a cutoff of 540 eV", "not_searched": ["The clean face's reaction Ru(chd)(CO)₃ → C₉H₇O₃Ru* + H*, by C–H scission, with the H going to the face's N wasn't searched here.", "The clean face's reaction Ru(chd)(CO)₃ → RuC₉H₈O₃*, with new covalent bonds wasn't searched here."], "whole_molecule": {"held_by": "no bond or hydrogen bond, going by distances", "shortest_distances_Å": {"its H to an inhibitor's H": 2.17}, "height_of_its_Ru_above_the_undisturbed_layer's_highest_heavy_atom_Å": 3.8, "bader_charge_of_the_bound_molecule_e": -0.02, "binding_energy_eV": {"r²SCAN+rVV10": -0.54, "rev-vdW-DF2": -0.46, "optB88-vdW": -0.67, "spread": "0.21 eV (39%)"}, "vibrations": "estimated", "desorption": {"log10_rate_constant_per_second": {"r²SCAN+rVV10": [12.9, "at once", "at once"], "rev-vdW-DF2": ["at once", "at once", "at once"], "optB88-vdW": [11.4, 12.7, "at once"]}}}}, "SiO₂": "It wasn't calculated, since this layer isn't shown to stay at any of these temperatures, by any of the methods."}, "precursor_on_a_layer_with_one_molecule_missing": {"TiN(100)": {"cell": "1.78 nm², with 230 atoms in the slab and its layer, 2×2 k-points and a cutoff of 540 eV", "not_searched": ["The clean face's reaction Ru(chd)(CO)₃ → C₉H₇O₃Ru* + H*, by C–H scission, with the H going to the face's N wasn't searched here.", "The clean face's reaction Ru(chd)(CO)₃ → RuC₉H₈O₃*, with new covalent bonds wasn't searched here.", "The products of scission of one of its C–H bonds on the face's metal atoms didn't keep their bonds as DFT relaxed them."], "whole_molecule": {"held_by": "no bond or hydrogen bond, going by distances", "shortest_distances_Å": {"its O to the face's Ti": 2.6}, "height_of_its_Ru_above_the_undisturbed_layer's_highest_heavy_atom_Å": 0.9, "bader_charge_of_the_bound_molecule_e": -0.06, "binding_energy_eV": {"r²SCAN+rVV10": -0.57, "rev-vdW-DF2": -0.33, "optB88-vdW": -0.67, "spread": "0.34 eV (60%)"}, "vibrations": "estimated", "desorption": {"log10_rate_constant_per_second": {"r²SCAN+rVV10": [12.6, "at once", "at once"], "rev-vdW-DF2": ["at once", "at once", "at once"], "optB88-vdW": [11.3, 12.6, "at once"]}}}, "fastest_reaction_by_r²SCAN+rVV10_at_250_C": {"equation": "Ru(chd)(CO)₃ → Ru(chd)(CO)₂* + CO*", "doubts": ["Some of these results are doubtful; see the notes after them."], "sort": "scission of its Ru–CO bond", "lengths_at_its_top_Å": {"Ru–C, parting": 2.87}, "reaction_energy_eV": {"r²SCAN+rVV10": 0.17, "rev-vdW-DF2": 0.34, "optB88-vdW": 0.03, "spread": "0.31 eV (182%)"}, "vibrations": "estimated", "log10_prefactor_per_second_at_250_C": 11.3, "notes_on_the_results": {"doubts": ["By r²SCAN+rVV10 at 250 °C its product mostly falls back, so its rate rests on the assumed further step, and would be higher if that is quicker, as when its parts move apart on the metal or one of them desorbs."]}}, "other_reactions": [{"doubts": ["Some of these results are doubtful; see the notes after them."], "r²SCAN+rVV10": {"reaction_energy_with_the_by_product_in_the_gas_eV": 0.91}, "notes_on_the_results": {"doubts": ["Its top is a constrained structure, and no saddle.", "Its top is a structure with its reacting bonds held near the proposed lengths, since DFT's own scan from there met no smooth crest (a tenth of such scans rose by over 0.2 eV and then fell).", "Other bonds changed too, or an inhibitor was pushed up, and the energies include that."]}}]}, "SiO₂": "It wasn't calculated, since this layer isn't shown to stay at any of these temperatures, by any of the methods."}, "comparison": {"about": "These are calculated steps on ideal slabs, and no forecast of whether or where a film grows, even where the methods agree. A rule that we built on such steps called 22 of 50 published cases of selective deposition rightly (44%), where always saying “no selectivity” gets 25. What follows comes from the same states as the rates above. The precursor's uptake is how often an empty site gains it for at least a second. Where the bound molecule stays that long, every collision is assumed to count, less any that a calculated saddle before that state turns back. Otherwise it's the collisions times the chance of its likeliest reaction that leaves its central atom there. It has a range where a product can fall back or carry that atom off, or where the whole molecule, if it ignored its neighbours, would fill most sites but leaves within a second, as the further step that uses that state up takes a second or no time. Where r²SCAN+rVV10 has a by-product leave within that second, its calculated exit is the further step, and gives no range. By our own criterion the inhibitor stays where a lone molecule takes the layer's form within 100 s at 100 Pa, and then can't return to the gas within a second. A form that loses an H to a metal, or an acidic one to a bare metallic nitride's N or a metal's adsorbed O (whose hop to the metal is assumed), stays instead unless it's over 0.2 eV uphill in free energy, with that H adsorbed or gone as H₂ at 0.1 Pa, and always where we lack the H's energy. The layer is then taken to be complete, unless heat removes one of its molecules, or takes one over the top of a scission on a metal (other than a β hydrogen's), within a second, which may only thin it, and the precursor then has no rate. Nor has it where a form that wouldn't last crosses such a top, or loses one of two fragments other than H, sooner than it returns to the gas. Otherwise, where no form stays the surface is taken to be clean, though a few molecules may still break there, and where only another form does, whose layer wasn't calculated, the precursor has no rate. A layer is full by our own cut-off on what a further molecule gains, and a missing molecule's site is as it was before the inhibitor came. Further bonds, cross-links and reactions of a molecule's leftover ligands are left out, and only a few sorts of loss were searched. A form that has given off a by-product is assumed not to return, though on a hydroxylated oxide it might, by taking a neighbouring OH's proton.", "the_inhibitor's_fate": {"TiN(100)": {"note": "These leave out its decomposition, which has no calculated rate.", "r²SCAN+rVV10": ["stays unless it decomposes", "stays unless it decomposes", "stays unless it decomposes"], "rev-vdW-DF2": ["stays unless it decomposes", "stays unless it decomposes", "stays but may not fill its layer"], "optB88-vdW": ["stays unless it decomposes", "stays unless it decomposes", "stays unless it decomposes"]}, "SiO₂": {"r²SCAN+rVV10": ["doesn't stay", "doesn't stay", "doesn't stay"], "rev-vdW-DF2": ["doesn't stay", "doesn't stay", "doesn't stay"], "optB88-vdW": ["doesn't stay", "doesn't stay", "doesn't stay"], "HSE06-D3(BJ)": ["doesn't stay", "doesn't stay", "doesn't stay"], "ωB97M-V": ["doesn't stay", "doesn't stay", "doesn't stay"]}}, "log10_of_the_precursor's_uptake_on_TiN(100)_over_that_on_SiO₂": {"without the inhibitor": {"r²SCAN+rVV10": ["3.9 to 11.7", "3.2 to 13.5", "2.7 to 11.9"], "rev-vdW-DF2": ["-1.4 to 12.9", "-1.1 to 12.1", "-1.0 to 9.7"], "optB88-vdW": ["-1.4 to 10.0", "-1.1 to 10.5", "-1.0 to 8.7"], "spread": [5.3, 4.3, 3.7]}}, "at_250_C": {"the inhibitor": "By r²SCAN+rVV10, on TiN(100) the inhibitor stays unless it decomposes, and on SiO₂ it doesn't stay. On TiN(100) the layer's form lasts only if the H that it loses is carried off. On TiN(100) H₂ removes a better-held molecule of the layer in about 10^1 s (C₅H₄N* + H₂ → pyridine + H*, +0.8 eV). What that leaves can differ from the calculated gap. On TiN(100) no rate is given for the layer's loss by heat.", "without the inhibitor": "By r²SCAN+rVV10, on TiN(100) the precursor is taken up by reacting (Ru(chd)(CO)₃ → C₉H₇O₃Ru* + H*, by C–H scission, on the face's metal atoms), at about 10^2 s⁻¹, or at about 10^4 s⁻¹ if the product of another path (Ru(chd)(CO)₃ → Ru(chd)(CO)₂* + CO*), which can fall back, is used up at once. On TiN(100) part of that reaction's way has no calculated top, so the rate may be too high. On TiN(100) that holds only if the H that it loses doesn't return. On SiO₂ the precursor is taken up by reacting (Ru(chd)(CO)₃ → Ru(chd)(CO)₂* + CO), at about 10^-9 s⁻¹, or at very roughly 10^-1 s⁻¹ if the product of another path (O–H* + Ru(chd)(CO)₃ → O–Ru(CO)₃(chd·H)*), which can fall back, is used up at once. On SiO₂ that reaction may have an easier way than the one that is given, so the rate may be too low. Its calculated uptake is at least tenfold faster on TiN(100) by r²SCAN+rVV10, but left undecided between the two by rev-vdW-DF2 and optB88-vdW."}}, "run_times": {"about": "Measured hours of all the calculations that this pair draws on, most of which other records share. A card is a GPU.", "programs": ["dft", "dft", "PET-MAD-S 1.6.0", "dft-python", "simple-dftd3 1.7"], "r²SCAN+rVV10": {"core_hours": 1785.22, "card_hours": 0.89}, "rev-vdW-DF2": {"core_hours": 172.56}, "optB88-vdW": {"core_hours": 237.79}, "HSE06-D3(BJ)": {"core_hours": 0.93, "card_hours": 0.09}, "ωB97M-V": {"core_hours": 9.43, "card_hours": 0.18}, "searches, and other runs": {"core_hours": 679.47, "card_hours": 0.24}}}